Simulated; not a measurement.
{"film": "CoSi", "face": "CoSi(100)", "precursor": "Co(CH2CHCH2)(CO)3", "co_reactants": ["SiCl4", "H2"], "about": "A calculated cycle of thermal atomic layer deposition (ALD), in growth on one face of the film itself, so it says nothing of nucleation on another material. Its values are calculated, and use a measurement only where they say so. The precursor and the process may never have been tried, and volatility wasn't calculated. * marks an adsorbed species, (g) a gas and (s) a solid. Formulas show which atoms are joined, and no multiple bonds.", "caveat": "In rev-vdW-DF2's tests of this slab with Cl, CO and an adatom, a finer k-mesh than the energies' moved an energy of adsorption by up to 0.008 eV (0.5%), a wider cell (where the site was the same) by 0.005 eV (0.3%), and more held layers by 0.01 eV (0.7%), where the percentages are of those energies' mean size. The clean slab has no moment in rev-vdW-DF2, but r²SCAN+rVV10 has a magnetic state that is 20 meV an atom lower, which isn't used.", "series": ["Thermal ALD on CoSi(100) with SiCl4 and then H2, in which the metal's precursor changes", "Thermal ALD on CoSi(100) from Co(CH2CHCH2)(CO)3, in which the co-reactant changes", "Thermal ALD from Co(CH2CHCH2)(CO)3 and SiCl4 and then H2, in which the film or its face changes"], "conditions": "Co(CH2CHCH2)(CO)3 at 10 Pa for 2 s, then SiCl4 at 100 Pa for 10 s, then H2 at 100 Pa for 10 s, each followed by 5 s in vacuum.", "method": {"slab": "The slab was cut from the crystal at rev-vdW-DF2's lattice (a = 4.419 Å), and is 7.5 Å thick, with its lowest 50% of atoms held and Co and Si outermost. In rev-vdW-DF2 it had the lowest surface energy, by only 1 to 3%, of 29 endings of 6 low-index faces that aren't polar, each in its smallest cell, at chemical potentials midway between those of the film's equilibria with its two neighbouring solids.", "dft": "Plane-wave PAW DFT in our DFT code. Each adsorbed fragment and each step was calculated alone on a slab about 11 to 14 Å wide. Learned potentials proposed poses and paths, and rev-vdW-DF2 gave the structures and the adsorbates' harmonic vibrations. r²SCAN+rVV10, optB88-vdW and RPBE are single points on those. optB88-vdW is close kin to rev-vdW-DF2, so their agreement shows little. RPBE has no dispersion, and can leave a molecule unbound on those structures, which acts as a false barrier to its landing, so its kinetics means little for bulky precursors. r²SCAN+rVV10 would make this slab a magnet, so for states with a moment it ran without spin, and rev-vdW-DF2's change with spin was added. ", "network": "The steps were listed by rule: the loss of each ligand, the scissions of small fragments, chosen transfers of H and of ligands, and the ways to volatile products. A step outside that list may be faster. A metal complex or silane that any of our cycles doses is taken only in the pose in which it lands, even where a step makes it on the face. Some have a form that is lower by 0.2 to about 2 eV, so such a step can be far too slow. A larger ligand breaks down only by the one or two routes that a rough search with the learned potential PET-MAD found easiest, and takes H in one order. That choice matters: for one Ru precursor, adding other cycles' carbon fragments cut the growth 7 to 600 times, and the precursor's own deposition thousands of times.", "rates": "Harmonic transition-state theory, on the adsorbates' own modes less a saddle's lowest, with those under 50 cm⁻¹ raised to that, and ideal gases with their full entropy. There's no tunnelling, and equivalent paths count once. Diffusion and a molecule's landing in its adsorbed state are assumed to have no barrier. An atom joins or leaves a solid, with no barrier, as a bare adatom. On a flat face a lone one usually lies well above the solid, so the last ligand may leave more easily at a real step or island. A metal atom can also do so with one of the face's O, as at a kink, and in a further run with one halogen. Either can give etching, which may or may not be real. Where DFT's layers of a compound film's own elements, or of Al or Zn, gather into islands, atoms also pass straight between those and the solids, which can speed etching as well as growth, though a step's values are a lone adatom's. Other atoms first have to leave theirs.", "simulation": "Our own mean-field rate equations, with 15 sites a nm² and nothing fitted to measurements, ran from the clean face for up to 100 cycles. Residues can go on building up for thousands, so even a growth that isn't marked as still changing may later fall, or stop. By-products never return, one with a metal, Si or B but no C or H leaves no faster than its vapour pressure in that functional allows (where it isn't also a reactant, and the calculated solids and 100 Pa of O2 can make it up; RPBE's is often many powers of ten above the others', and can give false etching), and the face keeps its structure. In a cycle, residues stay on top and block the face, and a solid that their chemical potentials favour is only noted. The precursor was also run by itself, on the steps that all its cycles on this face share, and once more with its metal's carbides, nitrides, oxides and phosphides free to grow and one atomic layer of the film within reach. Any carbon of its own can also become graphite, with no barrier, in a third such run, and in no other. In those three its own O, and its N except on a nitride, are crowded as its other fragments are. No other solid has a surface of its own, so the model can miss the growth of an oxide that ends a real window. The cycles ended sooner only where they repeated exactly, or were very slow to integrate. Any others are marked as still changing if their deposit varied by over 5% plus 0.005 atoms a nm² in the last 30, unless they swing. A swing's mean can depend on the time steps. The metal and each calculated compound of the film's two elements can grow, with no barrier to nucleation or to mixing, though a bare metal atom reaches a compound only through its pure solid, and one atomic layer of the earlier film can react in each cycle, or in the whole of a reactant's run by itself. Many windows rest on that depth. Si or B that nothing takes up stays adsorbed, so its dose limits itself by assumption. Bare foreign adatoms that are under 1e-20 a site name no solid, unless the face also holds islands of them, or bare carbon chains.", "crowding": "A fragment's binding weakens as in DFT's layers of it, or of one with the same two or more atoms other than H, and steeply beyond the densest, which a small cell can make too sharp for a large ligand. Any other, and NH3, is raised by the layer's spreading pressure times its van der Waals footprint, and if it's volatile by at most its binding. Any attraction in DFT's layers is left out, unless single atoms gather into islands. A gas with a calculated vapour pressure counts as volatile above 1e-4 Pa, a sharp switch that can itself start or stop the growth. Only this cycle's own layers lend their curves, so another cycle on this face may crowd the same fragment differently. A molecule that may lie on top of the layer takes almost no room, so one that evaporates slowly can pile up past a layer. A metal complex's saddle is raised as its reactants are, and any other by the mean of its two sides. There are no hydrogen bonds between unlike species, so NH3 and H2O are hindered too much. In 5678 of our rev-vdW-DF2 calculations of a fragment or a saddle in a layer of another, made after this rule was chosen, the mean rise was 0.52 eV, and 0.80 eV by this rule, whose mean error was 0.50 eV (77% of the rises' mean size). 40% of those layers were of O, CO, Cl or F, and 75% on pure metals. A full layer can jam, since a step's products need their whole size in it, which can give a false lack of growth. Growth can be very sensitive to those sizes: making one residue 7% smaller cut one cycle's a hundredfold, and giving fragments that differ only in H their own sizes, in place of one, moved some onsets by over 200 K, in several functionals alike. The model also assumes that H crowds only H, that bare metal atoms crowd only each other, that a co-reactant's own O, N, halogen, Si, B, Al or Zn species crowd only each other (but for O beside a halide or oxide precursor), and that all the rest crowd each other. In DFT's layers those groups do crowd each other. The assumption stands in for a real layer's defects and for reactions on top of it, so the groups' amounts can add up to more than a real face holds. One further run has a single group. Where a layer was calculated in two cells, and its lone fragment binds more strongly in the wider one than in the narrower, that gain is left out, as is any smaller repulsion."}, "checks_against_measurements": ["This model missed our pass mark against published processes (70% of each outcome right, and temperatures within 50 K, better than guessing their median and 75% in order). So did an earlier version, whose cases guided its changes. It ran at its own doses, on flat faces, and is fitted to no case, but wasn't built blind to any. Growth counted, self-limited or not, at any temperature that the paper tried, unless one foreign solid stayed favoured. The figures are rev-vdW-DF2's. Its new cases are too few for a pass. Of 6 processes that grew the metal, it grew it in 3, but all of those are just old cases with one more dose. In 6 that grew an oxide or a nitride, it grew no metal, but nothing else either. For 7 precursors, its temperatures of decomposition were a mean 219 K from the published ones (42% of the absolute temperature; +162 K with its sign), or 120 K (23%; +40 K) if their carbon can become graphite, against 85 K for guessing their median. Many of the published ones are only upper bounds, and one is disputed. On the old cases, which are no test of the changes, it grew the metal in 19 of the 24 that did (RPBE in 4, and rev-vdW-DF2 in 2 if every adsorbate crowds every other), and wrongly in 3 of the 11 that didn't. It was off by 78 K (16%; +58 K) in 18 lowest reported temperatures of growth, against 47 K for guessing, and by 267 K (50%; +255 K) in 8 of decomposition, or 126 K (24%; +37 K) with graphite, against 86 K. Temperatures outside 50 to 650 °C count as those ends, and without graphite 9 of the 15 precursors didn't decompose below 650 °C. Most of the processes that grew the metal burn the ligands of Ru, Rh or Ir, and none confirms the model's growth from a chloride, or of a silicide or an aluminide.", "Against the tabulated enthalpies of 26 whole reactions of 12 precursors (halides, carbonyls and RuO₄), for each molecule of precursor, the mean absolute error was 1.57 eV (47% of the mean size) in rev-vdW-DF2, 1.59 (47%) in r²SCAN+rVV10, 1.94 (57%) in optB88-vdW and 1.76 (52%) in RPBE. Every one was too far uphill in every method, so the methods' spread doesn't show this error. VASP repeated three of them in all but RPBE, and was a further 0.05 to 0.36 eV uphill (2% to 13% of the error). In rev-vdW-DF2, 93 differences between them of over 0.3 eV (5.1 on average) were 15% off, and 95% had the right sign. So rev-vdW-DF2 missed our pass mark (0.5 eV and 15%). For 3 that burn two precursors' ligands, the mean absolute error was 5.53 eV (8.9% of the mean size) in rev-vdW-DF2, 4.46 (7.1%) in r²SCAN+rVV10, 5.67 (9.1%) in optB88-vdW and 4.88 (7.8%) in RPBE. So rev-vdW-DF2 missed our pass mark (the same).", "Against 15 barriers of small molecules on Ru, Rh, Ir and NiAl, derived from measurements (three are those of functionals that match molecular beams, one of them RPBE), the mean absolute error was 0.41 eV (46% of the mean size) in rev-vdW-DF2, 0.50 (55%) in r²SCAN+rVV10, 0.35 (39%) in optB88-vdW and 0.16 (18%) in RPBE. On average rev-vdW-DF2 put the 7 from the gas 0.56 eV (77%) too low, the 5 splittings on the surface 0.29 eV (31%) too low and the 3 recombinations 0.28 eV (22%) too high. In rev-vdW-DF2, 29 differences between them of over 0.2 eV (0.87 on average) were 58% off, and 86% had the right sign. So rev-vdW-DF2 missed our pass mark (0.2 eV and 25%, with differences under 50% off and 85% right in sign). RPBE met it. Trends between faces are barely tested. No measured case had a halogen, a precursor or a large ligand, or was on Mo or a silicide.", "Against 9 binding energies of H, O and small molecules on Ru, Rh and Ir, derived from measurements, the mean absolute error was 0.33 eV (29% of the mean size) in rev-vdW-DF2, 0.49 (43%) in r²SCAN+rVV10, 0.33 (29%) in optB88-vdW and 0.29 (25%) in RPBE. In rev-vdW-DF2, all of them were too strong. RPBE's error is mostly that of NH₃ and two alkanes, which it binds too weakly or not at all. In rev-vdW-DF2, 7 differences between them of over 0.2 eV (0.61 on average) were 25% off, and 100% had the right sign. So rev-vdW-DF2 missed our pass mark (0.2 eV and 25%, with differences under 50% off and 85% right in sign). Trends between faces are barely tested. No measured case had a halogen, a precursor or a large ligand, or was on Mo or a compound."], "this_network": {"fragments": 75, "steps": {"with a saddle": 109, "with no saddle on their lowest proposed path": 5, "with an estimated top": 1, "dropped, since a fragment of theirs falls apart by itself": 1}, "layers": 17}, "how_steps_are_given": "All are for the bare face, and count from reactants that lie apart, so crowding changes them. A rate is the constant times each reactant's coverage, and a landing's is for one site at its dose's pressure. The bonds and the prefactor are rev-vdW-DF2's, and the prefactor goes with the electronic barrier at 300 °C. The lists of fastest steps rank only scissions, chosen transfers and desorption, and not additions or most other reverse steps, which may be faster.", "cycle": {"simulation": "rev-vdW-DF2's at 225 °C", "outcome": "self-limited growth, off the film's composition", "its last cycle's balance for each Co atom, to two figures, without traces but with side reactions, which an endless supply of gas can make huge": "Co(CH2CHCH2)(CO)3(g) + 0.19 SiCl4(g) + 0.91 H2(g) → 0.19 Co2Si(s) + 0.61 Co(s) + 0.34 CH3CHCH2(g) + 0.85 C2H4(g) + 0.066 C2H6(g) + 0.065 C2H2(g) + 3 CO(g) + 0.77 HCl(g)", "route": "One closed route along that cycle's net flows, for one unit of Co. Others run beside it, so its net reaction needn't be the balance. On balance this route takes up no SiCl4.", "net": {"reaction": "Co(CH2CHCH2)(CO)3(g) + 1/2 H2(g) → Co(s) + 3/2 C2H4(g) + 3 CO(g)", "electronic energy, and free energy at 200, 300 and 400 °C with each gas at 1 bar, in eV": {"rev-vdW-DF2": [2.74, 0.46, 0.02, -0.42], "r²SCAN+rVV10": [2.71, 0.44, -0.01, -0.44], "optB88-vdW": [2.63, 0.36, -0.09, -0.52], "RPBE": [2.17, -0.1, -0.55, -0.98]}, "agreement": "The functionals disagree on the sign at 300 °C, where they differ by up to 0.57 eV, or 340% of its mean size.", "by_other_methods": {"about": "Enthalpy at 298 K, partly from measurement. The gases and the solid's free atoms are in each method, in Gaussians, with rev-vdW-DF2's vibrations. The atoms condense by their elements' measured enthalpies of sublimation (CRC Handbook, 2000), and a compound forms from its elements in rev-vdW-DF2. It has no spin–orbit coupling, whose lowering of a heavy atom would put deposition further downhill. No rate or simulation uses it. Against the tabulated enthalpies of 12 reductions of gaseous halides and oxides by H₂, the mean absolute error was 0.46 eV (20% of the mean size) in ωB97M-V, 0.55 (23%) in ωB97M(2) and 0.35 (15%) in CCSD(T). So ωB97M-V missed our pass mark (0.5 eV and 15%). On the 26 reactions by which the slabs' methods were checked, the mean absolute error was 0.72 eV (21% of the mean size) in ωB97M-V, 0.85 (25%) in ωB97M(2) and 0.32 (9.4%) in CCSD(T). On the 3 that burn ligands, the mean absolute error was 1.68 eV (2.7% of the mean size) in ωB97M-V, 1.68 (2.7%) in ωB97M(2) and 0.32 (2.1%) in CCSD(T) (on the 1 that gave a value). No scored case had Rh or Ir. The double hybrid ωB97M(2) can break down on Ni and Co complexes: it gives 4.0 eV for Ni(CO)4 → Ni + 4 CO, over twice CCSD(T)'s 1.9. No scored case had Co.", "enthalpy_at_25_°C_eV": {"ωB97M-V": 0.19, "ωB97M(2)": 3.97}}}, "doses": [{"dose": "Co(CH2CHCH2)(CO)3", "sum": "Co(CH2CHCH2)(CO)3(g) → Co(s) + 1/2 C2H4(g) + 3 CO(g) + 3/2 H2(g) + C2*", "steps": [{"step": "Co(CH2CHCH2)(CO)3(g) → Co(CH2CHCH2)(CO)3*", "rev-vdW-DF2": [-2.01, 0.0, 3.8, 3.7, 3.7], "r²SCAN+rVV10": [-2.34, 0.0, 3.8, 3.7, 3.7], "optB88-vdW": [-1.94, 0.0, 3.8, 3.7, 3.7], "RPBE": [-0.17, 0.0, -1.5, -1.6, -1.7]}, {"step": "Co(CH2CHCH2)(CO)3* → Co(CH2CHCH2)(CO)2* + CO*", "rev-vdW-DF2": [-1.94, 0.36, 9.9, 10.6, 11.1], "r²SCAN+rVV10": [-1.96, 9.3, 10.1, 10.7], "optB88-vdW": [-1.92, 0.27, 10.8, 11.4, 11.7], "RPBE": [-2.08, 0.05, 13.0, 13.1, 13.1], "bonds_at_the_saddle": "Co–C 3.15 Å", "log10_prefactor": 13.7}, {"step": "Co(CH2CHCH2)(CO)2* → Co(CH2CHCH2)(CO)* + CO*", "rev-vdW-DF2": [-0.62, 0.22, 10.4, 10.9, 11.2], "r²SCAN+rVV10": [-0.71, 0.22, 10.4, 10.9, 11.2], "optB88-vdW": [-0.57, 0.22, 10.5, 10.9, 11.2], "RPBE": [-0.75, 0.13, 11.5, 11.7, 11.9], "bonds_at_the_saddle": "Co–C 2.35 Å", "log10_prefactor": 12.9}, {"step": "Co(CH2CHCH2)(CO)* → Co(CO)* + CH2CHCH2*", "rev-vdW-DF2": [0.38, 1.03, 2.4, 4.4, 5.8], "r²SCAN+rVV10": [0.42, 0.6, 2.9, 4.5], "optB88-vdW": [0.32, 0.9, 3.7, 5.4, 6.7], "RPBE": [0.25, 0.81, 4.7, 6.3, 7.4], "bonds_at_the_saddle": "Co–C 3.09 Å", "log10_prefactor": 13.4}, {"step": "CH2CHCH2* → CH2CHCH* + H*", "rev-vdW-DF2": [0.49, 1.27, 2.0, 4.1, 5.6], "r²SCAN+rVV10": [0.47, 1.38, 0.8, 3.2, 4.8], "optB88-vdW": [0.54, 1.29, 1.8, 4.0, 5.5], "RPBE": [0.59, 1.33, 1.4, 3.6, 5.2], "bonds_at_the_saddle": "C–H 1.84 Å", "log10_prefactor": 15.3}, {"step": "CH2CHCH* → CH2CHC* + H*", "rev-vdW-DF2": [0.43, 0.91, 4.9, 6.4, 7.4], "r²SCAN+rVV10": [0.45, 0.98, 4.2, 5.8, 6.9], "optB88-vdW": [0.46, 0.96, 4.4, 5.9, 7.1], "RPBE": [0.59, 1.1, 2.9, 4.7, 6.0], "bonds_at_the_saddle": "C–H 1.56 Å", "log10_prefactor": 14.4}, {"step": "CH2CHC* → CHC* + CH2*", "rev-vdW-DF2": [0.9, 1.49, -2.0, 0.6, 2.5], "r²SCAN+rVV10": [0.89, 1.48, -1.9, 0.7, 2.5], "optB88-vdW": [0.83, 1.53, -2.4, 0.3, 2.2], "RPBE": [0.67, 1.53, -2.4, 0.3, 2.2], "bonds_at_the_saddle": "C–C 2.14 Å", "log10_prefactor": 13.7}, {"step": "Co(CO)* → Co* + CO*", "note": "Its lowest proposed path had no saddle. Any further barrier is the height of a pose on that path over the lowest one.", "rev-vdW-DF2": [0.09, 7.7, 8.4, 9.0], "r²SCAN+rVV10": [0.12, 0.37, 8.2, 8.9, 9.3], "optB88-vdW": [0.06, 0.39, 7.9, 8.6, 9.1], "RPBE": [-0.01, 0.46, 7.2, 8.1, 8.7], "log10_prefactor": 12.1}, {"step": "CHC* → C2* + H*", "rev-vdW-DF2": [0.45, 0.83, 5.3, 6.6, 7.5], "r²SCAN+rVV10": [0.34, 0.72, 6.4, 7.6, 8.4], "optB88-vdW": [0.58, 1.0, 3.5, 5.1, 6.3], "RPBE": [0.64, 1.08, 2.6, 4.4, 5.7], "bonds_at_the_saddle": "C–H 1.66 Å", "log10_prefactor": 13.9}, {"step": "CO* → CO(g)", "times": "3", "rev-vdW-DF2": [2.08, 2.08, -5.6, -1.9, 0.6], "r²SCAN+rVV10": [2.26, 2.26, -7.5, -3.5, -0.7], "optB88-vdW": [2.04, 2.04, -5.2, -1.6, 0.9], "RPBE": [1.72, 1.72, -1.7, 1.3, 3.4], "log10_prefactor": 16.4}, {"step": "2 CH2* → C2H4*", "times": "1/2", "rev-vdW-DF2": [-0.65, 0.44, 8.0, 8.8, 9.4], "r²SCAN+rVV10": [-0.63, 0.47, 7.7, 8.6, 9.2], "optB88-vdW": [-0.61, 0.5, 7.3, 8.3, 9.0], "RPBE": [-0.7, 0.47, 7.6, 8.5, 9.2], "bonds_at_the_saddle": "C–C 2.05 Å", "log10_prefactor": 12.7}, {"step": "C2H4* → C2H4(g)", "times": "1/2", "rev-vdW-DF2": [1.32, 1.32, 2.9, 5.2, 6.8], "r²SCAN+rVV10": [1.47, 1.47, 1.4, 3.9, 5.7], "optB88-vdW": [1.27, 1.27, 3.5, 5.7, 7.2], "RPBE": [0.69, 0.69, 9.6, 10.8, 11.5], "log10_prefactor": 16.8}, {"step": "2 H* → H2*", "times": "3/2", "rev-vdW-DF2": [-0.21, 0.22, 11.6, 12.0, 12.3], "r²SCAN+rVV10": [-0.26, 0.16, 12.2, 12.5, 12.7], "optB88-vdW": [-0.2, 0.26, 11.1, 11.6, 11.9], "RPBE": [-0.21, 0.26, 11.1, 11.6, 11.9], "bonds_at_the_saddle": "H–H 1.97 Å", "log10_prefactor": 13.9}, {"step": "H2* → H2(g)", "times": "3/2", "rev-vdW-DF2": [0.66, 0.66, 8.5, 9.6, 10.3], "r²SCAN+rVV10": [0.83, 0.83, 6.6, 8.0, 9.0], "optB88-vdW": [0.59, 0.59, 9.2, 10.2, 10.8], "RPBE": [0.44, 0.44, 10.8, 11.5, 11.9], "log10_prefactor": 15.3}, {"step": "Co* → Co(s)", "note": "r²SCAN+rVV10's energy is left out, since the adatom's borrowed change with spin wouldn't cancel against the solid's own. That functional's simulation still uses it.", "reaction_energy_eV": {"rev-vdW-DF2": -1.12, "optB88-vdW": -1.08, "RPBE": -0.96}}]}, {"dose": "H2", "sum": "2 H2(g) + C2* → C2H4(g)", "steps": [{"step": "H2(g) → H2*", "times": "2", "rev-vdW-DF2": [-0.66, 0.0, 5.8, 5.7, 5.7], "r²SCAN+rVV10": [-0.83, 0.0, 5.8, 5.7, 5.7], "optB88-vdW": [-0.59, 0.0, 5.8, 5.7, 5.7], "RPBE": [-0.44, 0.0, 5.8, 5.7, 5.7]}, {"step": "H2* → 2 H*", "times": "2", "rev-vdW-DF2": [0.21, 0.43, 9.6, 10.2, 10.7], "r²SCAN+rVV10": [0.26, 0.42, 9.6, 10.3, 10.7], "optB88-vdW": [0.2, 0.46, 9.2, 9.9, 10.4], "RPBE": [0.21, 0.47, 9.1, 9.8, 10.4], "bonds_at_the_saddle": "H–H 1.97 Å", "log10_prefactor": 14.0}, {"step": "C2* + H* → CHC*", "rev-vdW-DF2": [-0.45, 0.38, 9.4, 10.1, 10.6], "r²SCAN+rVV10": [-0.34, 0.38, 9.4, 10.1, 10.6], "optB88-vdW": [-0.58, 0.42, 9.0, 9.8, 10.3], "RPBE": [-0.64, 0.43, 8.8, 9.6, 10.2], "bonds_at_the_saddle": "C–H 1.66 Å", "log10_prefactor": 13.4}, {"step": "CHC* + H* → CH2C*", "rev-vdW-DF2": [-0.65, 0.19, 10.5, 10.8, 11.0], "r²SCAN+rVV10": [-0.64, 0.22, 10.1, 10.5, 10.8], "optB88-vdW": [-0.62, 0.3, 9.2, 9.8, 10.2], "RPBE": [-0.52, 0.48, 7.3, 8.2, 8.8], "bonds_at_the_saddle": "C–H 1.78 Å", "log10_prefactor": 12.4}, {"step": "CH2C* + H* → CH2CH*", "rev-vdW-DF2": [-0.77, 0.42, 8.6, 9.4, 9.9], "r²SCAN+rVV10": [-0.78, 0.42, 8.5, 9.3, 9.9], "optB88-vdW": [-0.82, 0.45, 8.2, 9.1, 9.7], "RPBE": [-0.9, 0.48, 8.0, 8.9, 9.5], "bonds_at_the_saddle": "C–H 1.71 Å", "log10_prefactor": 13.0}, {"step": "CH2CH* + H* → CH3CH*", "rev-vdW-DF2": [0.1, 0.36, 9.3, 10.0, 10.5], "r²SCAN+rVV10": [0.05, 0.33, 9.6, 10.3, 10.7], "optB88-vdW": [0.12, 0.4, 8.9, 9.7, 10.2], "RPBE": [0.06, 0.36, 9.3, 10.0, 10.5], "bonds_at_the_saddle": "C–H 1.78 Å", "log10_prefactor": 13.2}, {"step": "CH3CH* + H* → C2H5*", "rev-vdW-DF2": [-0.31, 0.17, 11.5, 11.9, 12.2], "r²SCAN+rVV10": [-0.25, 0.26, 10.5, 11.1, 11.5], "optB88-vdW": [-0.38, 0.13, 12.0, 12.3, 12.5], "RPBE": [-0.46, 0.08, 12.4, 12.7, 12.9], "bonds_at_the_saddle": "C–H 1.83 Å", "log10_prefactor": 13.4}, {"step": "C2H5* → C2H4* + H*", "rev-vdW-DF2": [0.06, 0.64, 7.1, 8.2, 8.9], "r²SCAN+rVV10": [0.11, 0.7, 6.6, 7.7, 8.5], "optB88-vdW": [0.1, 0.75, 6.0, 7.3, 8.1], "RPBE": [0.14, 0.76, 5.9, 7.2, 8.1], "bonds_at_the_saddle": "C–H 1.53 Å", "log10_prefactor": 13.8}, {"step": "C2H4* → C2H4(g)", "values": "as above"}]}]}, "competing_reactions": {"fastest_steps_of_each_reactant_and_ligand": {"Co(CH2CHCH2)(CO)3*": [{"step": "Co(CH2CHCH2)(CO)3* → Co(CH2CHCH2)(CO)2* + CO*", "values": "as above"}, {"step": "Co(CH2CHCH2)(CO)3* → Co(CH2CHCH)(CO)3* + H*", "rev-vdW-DF2": [-0.29, 0.55, 9.0, 9.9, 10.5], "r²SCAN+rVV10": [-0.31, 0.59, 8.7, 9.6, 10.3], "optB88-vdW": [-0.21, 0.54, 9.1, 10.0, 10.6], "RPBE": [-0.19, 0.28, 11.9, 12.3, 12.5], "bonds_at_the_saddle": "C–H 1.54 Å", "log10_prefactor": 14.8}, {"step": "Co(CH2CHCH2)(CO)3* + H* → Co(CO)3* + CH3CHCH2*", "note": "Its top is the highest of several saddles.", "rev-vdW-DF2": [-1.77, 0.81, 5.2, 6.8, 7.9], "r²SCAN+rVV10": [-1.74, 0.96, 3.7, 5.5, 6.8], "optB88-vdW": [-1.8, 0.76, 5.7, 7.2, 8.2], "RPBE": [-2.16, 0.65, 7.0, 8.2, 9.1], "bonds_at_the_saddle": "Co–C 2.06 Å, C–H 1.73 Å", "log10_prefactor": 13.9}, {"step": "Co(CH2CHCH2)(CO)3* → Co(CH2CHCH2)(CO)3(g)", "rev-vdW-DF2": [2.01, 2.01, -1.3, 2.3, 4.8], "r²SCAN+rVV10": [2.34, 2.34, -4.9, -0.6, 2.3], "optB88-vdW": [1.94, 1.94, -0.7, 2.9, 5.3], "RPBE": [0.17, 0.17, 13.0, 13.1, 13.1], "log10_prefactor": 20.0}], "SiCl4*": [{"step": "SiCl4* → SiCl4(g)", "rev-vdW-DF2": [0.63, 0.63, 9.9, 10.9, 11.5], "r²SCAN+rVV10": [0.74, 0.74, 8.7, 9.9, 10.7], "optB88-vdW": [0.71, 0.71, 9.0, 10.2, 10.9], "RPBE": [-0.26, 0.0, 13.0, 13.1, 13.1], "log10_prefactor": 16.4}, {"step": "SiCl4* → SiCl3* + Cl*", "rev-vdW-DF2": [-1.24, 0.52, 7.2, 8.1, 8.8], "r²SCAN+rVV10": [-1.22, 0.64, 5.9, 7.1, 7.9], "optB88-vdW": [-1.18, 0.57, 6.7, 7.7, 8.5], "RPBE": [-0.98, 0.82, 4.1, 5.6, 6.6], "bonds_at_the_saddle": "Si–Cl 2.10 Å", "log10_prefactor": 12.7}], "H2*": [{"step": "H2* → 2 H*", "values": "as above"}, {"step": "H2* → H2(g)", "values": "as above"}], "CH2CHCH2*": [{"step": "CH2CHCH2* → CH2CHCH* + H*", "values": "as above"}, {"step": "CH2CHCH2* → CH2CH* + CH2*", "rev-vdW-DF2": [0.4, 1.16, 1.6, 3.6, 5.0], "r²SCAN+rVV10": [0.39, 1.17, 1.4, 3.5, 4.9], "optB88-vdW": [0.4, 1.2, 3.3, 4.8], "RPBE": [0.43, 1.2, 1.1, 3.2, 4.7], "bonds_at_the_saddle": "C–C 2.31 Å", "log10_prefactor": 13.8}], "CO*": [{"step": "CO* → CO(g)", "values": "as above"}, {"step": "CO* → C* + O*", "rev-vdW-DF2": [1.45, 2.74, -16.5, -11.6, -8.1], "r²SCAN+rVV10": [1.52, 2.84, -17.6, -12.5, -8.9], "optB88-vdW": [1.36, 2.79, -17.1, -12.0, -8.5], "RPBE": [2.04, 3.03, -19.7, -14.2, -10.3], "bonds_at_the_saddle": "C–O 1.86 Å", "log10_prefactor": 12.5}]}, "the_precursor_alone": {"gases_given_off_less_taken_up_per_nm2": {"CO(g)": 29, "H2(g)": 16, "Co(CH2CHCH2)(CO)3(g)": -9.6, "C2H2(g)": 7.1, "C2H4(g)": 0.24, "CH3CHCH2(g)": 0.13}, "left_on_each_nm2": {"C2*": 6.8, "Co*": 0.12}, "one_of_its_routes": "Co(CH2CHCH2)(CO)3(g) → Co(s) + 3/2 C2H2(g) + 3 CO(g) + H2(g)", "steps": [{"step": "Co(CH2CHCH2)(CO)3(g) → Co(CH2CHCH2)(CO)3*", "values": "as above"}, {"step": "Co(CH2CHCH2)(CO)3* → Co(CH2CHCH2)(CO)2* + CO*", "values": "as above"}, {"step": "Co(CH2CHCH2)(CO)2* → Co(CH2CHCH2)(CO)* + CO*", "values": "as above"}, {"step": "Co(CH2CHCH2)(CO)* → Co(CH2CHCH2)* + CO*", "rev-vdW-DF2": [-0.12, 0.35, 9.4, 10.2, 10.7], "r²SCAN+rVV10": [-0.2, 0.32, 9.8, 10.5, 11.0], "optB88-vdW": [-0.16, 0.28, 10.1, 10.8, 11.2], "RPBE": [-0.27, 0.23, 10.7, 11.2, 11.6], "bonds_at_the_saddle": "Co–C 2.37 Å", "log10_prefactor": 13.3}, {"step": "Co(CH2CHCH2)* → Co(CH2CHCH)* + H*", "rev-vdW-DF2": [0.5, 0.69, 6.3, 7.4, 8.2], "r²SCAN+rVV10": [0.53, 0.72, 6.0, 7.2, 8.0], "optB88-vdW": [0.52, 0.75, 5.7, 6.9, 7.8], "RPBE": [0.56, 0.73, 5.9, 7.1, 7.9], "bonds_at_the_saddle": "C–H 1.78 Å", "log10_prefactor": 13.5}, {"step": "Co(CH2CHCH)* → Co* + CH2CHCH*", "rev-vdW-DF2": [0.58, 1.41, -1.7, 0.8, 2.5], "r²SCAN+rVV10": [0.68, 1.61, -3.9, -1.0, 1.0], "optB88-vdW": [0.57, 1.4, -1.7, 0.8, 2.6], "RPBE": [0.54, 1.4, -1.7, 0.8, 2.6], "bonds_at_the_saddle": "Co–C 2.48 Å", "log10_prefactor": 13.1}, {"step": "CH2CHCH* → CH2CHC* + H*", "values": "as above"}, {"step": "CH2CHC* → CHC* + CH2*", "values": "as above"}, {"step": "CO* → CO(g)", "times": "3", "values": "as above"}, {"step": "CH2* → CH* + H*", "rev-vdW-DF2": [0.2, 0.61, 7.7, 8.6, 9.3], "r²SCAN+rVV10": [0.07, 0.6, 7.8, 8.7, 9.4], "optB88-vdW": [0.24, 0.69, 6.8, 7.9, 8.7], "RPBE": [0.38, 0.79, 5.8, 7.1, 8.0], "bonds_at_the_saddle": "C–H 1.73 Å", "log10_prefactor": 14.0}, {"step": "CHC* + H* → C2H2*", "rev-vdW-DF2": [-0.6, 0.18, 10.6, 10.9, 11.1], "r²SCAN+rVV10": [-0.57, 0.17, 10.8, 11.1, 11.3], "optB88-vdW": [-0.53, 0.3, 9.3, 9.9, 10.3], "RPBE": [-0.45, 0.52, 7.1, 8.0, 8.7], "bonds_at_the_saddle": "C–H 1.78 Å", "log10_prefactor": 12.5}, {"step": "2 CH* → C2H2*", "times": "1/2", "rev-vdW-DF2": [-0.08, 1.26, 0.0, 2.3, 3.9], "r²SCAN+rVV10": [0.16, 1.41, -1.7, 0.9, 2.7], "optB88-vdW": [-0.03, 1.32, -0.7, 1.7, 3.4], "RPBE": [-0.23, 1.24, 0.2, 2.4, 4.0], "bonds_at_the_saddle": "C–C 2.10 Å", "log10_prefactor": 13.3}, {"step": "C2H2* → C2H2(g)", "times": "3/2", "rev-vdW-DF2": [2.07, 2.07, -4.1, -0.4, 2.2], "r²SCAN+rVV10": [2.26, 2.26, -6.2, -2.1, 0.7], "optB88-vdW": [1.93, 1.93, -2.7, 0.8, 3.2], "RPBE": [1.34, 1.34, 3.7, 6.0, 7.7], "log10_prefactor": 17.8}, {"step": "2 H* → H2*", "values": "as above"}, {"step": "H2* → H2(g)", "values": "as above"}, {"step": "Co* → Co(s)", "values": "as above"}]}, "by_thermodynamics": {"about": "Each reactant's most favourable overall reaction by itself or with the film, whatever its rate, among the calculated solids and this network's gases, by rev-vdW-DF2's free energy at 300 °C.", "Co(CH2CHCH2)(CO)3": {"reaction": "4 CoSi(s) + Co(CH2CHCH2)(CO)3(g) → 5/2 Co2Si(s) + 3/2 SiO2(s) + 19/4 C(s) + 5/4 CH4(g)", "electronic energy, and free energy at 200, 300 and 400 °C with each gas at 1 bar, in eV": {"rev-vdW-DF2": [-8.73, -8.06, -7.93, -7.79], "r²SCAN+rVV10": [-9.76, -9.09, -8.96, -8.82], "optB88-vdW": [-9.29, -8.63, -8.49, -8.35], "RPBE": [-6.76, -6.1, -5.97, -5.83]}, "agreement": "The functionals agree on the sign at 300 °C, where they differ by up to 2.99 eV, or 38% of its mean size."}, "SiCl4": "none", "H2": "none"}, "decomposition_in_the_gas": {"method": "Single points in Gaussian bases in our DFT code, on PBE0-D3(BJ) structures, for the single steps that a search with the learned potential OrbMol-v2 found likeliest. Saddles have transition-state theory's rates, and bonds that break without one a ceiling, from rejoining at every collision. The rates are for 10 Pa of the vapour in 100 Pa of N2, and are forward ones alone, so less is lost where the products rejoin. Surfaces, chains and routes of several steps aren't counted, and can be far faster. Against 5 measured rates of silanes' and aluminium alkyls' eliminations at high pressure, the rates were off by a mean factor of 18.1 in ωB97M-V, 19.8 in PBE0-D3(BJ) and 86.0 in r²SCAN-D4. As free-energy barriers, in ωB97M-V, 8 differences between them of over 0.2 eV (0.68 on average) were 29% off, and 100% had the right sign. So ωB97M-V missed our pass mark (tenfold, with differences under 50% off and 85% right in sign). No transition metal's rate was checked, nor the slowing at low pressure. These rates aren't in the simulation.", "Co(CH2CHCH2)(CO)3": {"fastest_at_400_°C": "Co(CH2CHCH2)(CO)3 → Co(CH2CHCH2)(CO)2 + CO", "log10 of a ceiling on the calculated channels' forward rate per second at 200, 300 and 400 °C": {"ωB97M-V": [5.6, 6.3, 6.6], "PBE0-D3(BJ)": [4.8, 5.8, 6.3], "r²SCAN-D4": [3.1, 4.9, 5.8], "ωB97M(2)": [0.8, 3.6, 5.1], "CCSD(T)": [4.6, 5.7, 6.3]}}, "SiCl4": {"fastest_at_400_°C": "SiCl4 → SiCl3 + Cl", "log10 of a ceiling on the calculated channels' forward rate per second at 200, 300 and 400 °C": {"ωB97M-V": [-33.7, -25.2, -19.3], "PBE0-D3(BJ)": [-31.8, -23.6, -18.0], "r²SCAN-D4": [-31.6, -23.5, -17.9], "ωB97M(2)": [-33.3, -24.9, -19.1], "CCSD(T)": [-32.7, -24.4, -18.6]}}, "H2": {"fastest_at_400_°C": "H2 → 2 H", "log10 of a ceiling on the calculated channels' forward rate per second at 200, 300 and 400 °C": {"ωB97M-V": [-39.8, -31.6, -25.8], "PBE0-D3(BJ)": [-38.0, -30.1, -24.5], "r²SCAN-D4": [-39.4, -31.3, -25.6], "ωB97M(2)": [-39.8, -31.6, -25.8], "CCSD(T)": [-40.2, -31.9, -26.1]}}}}, "simulated_growth": {"about": "Simulated every 25 °C. Growth is the metal's atoms a nm² in the last cycle, and counts from 0.15. It's unlimited, as in chemical vapour deposition, if it's over 30 or if a dose of the precursor by itself still deposits over a quarter as much after 200 to 1,900 s of it, on the shared steps, which lack any traps or routes that this cycle's add. That deposit may then still be changing, by tenfold or more. What one reactant deposits otherwise is named at about that share, and etching is a net loss of the metal. Such rates assume an endless supply of gas. Self-limited growth needn't be saturated, since the cycle may clear the residues that stop a reactant by itself. A window is where growth is self-limited, the metal's share of the deposit is within 9 at.% of the film's, the precursor doesn't go on depositing with its residues, and no foreign solid is named. One is named only if it's favoured at the end of every dose (in unlimited growth, of the precursor's), among the elements and the incomplete set of compounds, nearly all binary, that were calculated. The face also has to hold over one atom a nm² of each of its foreign elements, even if only in whole ligands, so a solid may be favoured within a window too. Of several, the one that gains most for each of its atoms is named, though another may be more stable. Wherever growth passed those tests as self-limited, up to five cycles were also run with the precursor's dose 100 times as long, and likewise with that of any co-reactant with Al or Zn. The precursor's part of a deposit is its metal, and that co-reactant's is all the rest. Unless that part was then under 4.5 atoms a nm², or under 7.5 times the usual growth, whole runs followed with the dose 10 and 100 times as long, and one that swings gives its mean. A rise from one length to the next is steep if each usual dose's length adds over 0.15 atoms a nm², and over a quarter of the usual growth. Growth doesn't count as self-limited where that part passes 45 atoms a nm² (80 for the precursor on a metal, with a co-reactant of Si or B, or with one of Al or Zn where the precursor alone deposits under 0.15) with or after a steep rise, even if it then levels off. Where the hundredfold dose gave under 45, but over 13.5 and over 22.5 times the usual growth, a dose 1,000 times as long was run too, which counts only if its own rise is steep. All those runs start from the clean face, which a longer dose can poison sooner, so a rise can be missed. All four functionals put every checked deposition from a halide, a carbonyl or RuO4 too far uphill, by about half of its enthalpy's mean size, so a lack of growth, or etching, may be false even where they agree.", "doubt": "At 525 °C in r²SCAN+rVV10 the deposit's ratio of Si to Co is over an eighth off 1, so some or all of it is another silicide or the metal, though it counts as CoSi. Any metal from the precursor by itself grows at this compound face's rates, though it would soon cover the face, so such growth may be false. The precursor's carbon has no sink in the model's main runs, so any that stays shuts the face, and limits the growth by assumption. A lack of deposition by the precursor alone, or a window's upper end, is therefore no sign that it's stable. In the other limit, if its carbon can also become graphite with no barrier, which may be too easy, the precursor alone first goes on depositing at 200 °C in rev-vdW-DF2. Only bare C atoms and chains become graphite, so any other fragments can jam the face, and delay that by over 100 K. Growth counts as self-limited at 375 to 650 °C in RPBE, though it's unlimited at a lower temperature. Only thresholds tell the two apart, so it may still rise in step with the dose.", "rev-vdW-DF2": {"outcomes": {"50 to 75 °C": "no growth of CoSi, with solid C favoured", "100 to 125 °C": "self-limited growth, off the film's composition, with solid SiO2 favoured", "150 to 325 °C": "self-limited growth, off the film's composition", "350 to 425 °C": "unlimited growth, off the film's composition, with solid C favoured", "450 to 650 °C": "unlimited growth, off the film's composition, with solid C favoured; the precursor by itself deposits more if its residues can form Co3C (which is unstable to its elements at 300 °C, and so stands for an impure film)"}, "°C": [100, 150, 200, 250, 300, 350], "Co in a cycle": [0.18, 1.8, 6.3, 7.2, 9.6, 9.4, 9.6], "Si in a cycle": [0, 0.054, 0.74, 1.7, 1.8, 1.8, 1.8], "Co from the precursor alone, with no sink for its carbon": [0.006, 0.012, 0.12, 0.075, 1.3, 2.5, 3.5], "Co from the precursor alone, if its residues can form solids, and its carbon graphite, with no barrier": [0.006, 0.014, 0.8, 12, 79, 520, 2600], "atoms a nm² in a cycle with longer doses of Co(CH2CHCH2)(CO)3": {"250 °C": {"times as long": [1, 10, 100], "Co": [7.2, 15, 74], "Si": [1.7, 1.7, 1.7]}, "275 °C": {"times as long": [1, 10, 100], "Co": [8.6, 20, 130], "Si": [1.8, 1.8, 1.8]}, "300 °C": {"times as long": [1, 10, 100], "Co": [9.6, 25, 180], "Si": [1.8, 1.8, 1.8]}, "325 °C": {"times as long": [1, 10, 100], "Co": [9.7, 30, 230], "Si": [1.8, 1.8, 1.8]}}, "still_changing_in_the_last_cycle": "100 °C", "C left in broken ligands by its first dose": [0.48, 4.7, 12, 12, 13, 14, 14], "at_75_°C_where_the_cycles_give_no_growth": {"left_on_each_nm2": {"Cl*": 4.9, "CO*": 4.7, "Co(CH2CHCH2)(CO)*": 0.15, "CoCl2*": 0.083}, "most_limiting_step": "CO* → CO(g), in the dose and purge of Co(CH2CHCH2)(CO)3. Its barrier on the bare face is 2.08 eV. Made ten times faster both ways, it raises the growth a few cycles later from 0.048 to 0.11, the most of 13 tried that pile up no residue. Over the last 20 of 200 more cycles the mean growth is 0.14 with that haste, and 0.041 without."}}, "r²SCAN+rVV10": {"outcomes": {"50 °C": "no growth of CoSi, with solid SiO2 favoured", "75 to 100 °C": "no growth of CoSi, with solid C favoured", "125 to 200 °C": "self-limited growth, off the film's composition, with solid SiO2 favoured", "225 to 500 °C": "self-limited growth, off the film's composition", "525 °C": "self-limited growth; a dose converts or removes nearly all of the main solid within reach, so the amounts may depend on that assumed depth", "550 °C": "self-limited growth; the precursor by itself deposits more if its residues can form Co3C (which is unstable to its elements at 300 °C, and so stands for an impure film)", "575 °C": "unlimited growth, with solid C favoured; the precursor by itself deposits more if its residues can form Co3C (which is unstable to its elements at 300 °C, and so stands for an impure film)", "600 °C": "no growth of CoSi; the precursor by itself deposits more if its residues can form Co3C (which is unstable to its elements at 300 °C, and so stands for an impure film)", "625 °C": "etching; the precursor by itself deposits more if its residues can form Co3C (which is unstable to its elements at 300 °C, and so stands for an impure film)", "650 °C": "etching; a dose converts or removes nearly all of the main solid within reach, so the amounts may depend on that assumed depth; the precursor by itself deposits more if its residues can form Co3C (which is unstable to its elements at 300 °C, and so stands for an impure film)"}, "°C": [100, 150, 200, 250, 300, 350], "Co in a cycle": [0.099, 6.1], "Si in a cycle": [0.0094, 0.02], "Co from the precursor alone, with no sink for its carbon": [0.0065, 0, 0, 0.024, 0.19], "Co from the precursor alone, if its residues can form solids, and its carbon graphite, with no barrier": [0.0065, 0], "C left in broken ligands by its first dose": [0.53, 2.6, 13, 13, 13, 14], "at_100_°C_where_the_cycles_give_no_growth": {"most_limiting_step": "Co(CH2CHCH2)(CO)3* → Co(CH2CHCH)(CO)3* + H*, in the dose and purge of Co(CH2CHCH2)(CO)3. Its barrier on the bare face is 0.59 eV. Made ten times faster both ways, it raises the growth a few cycles later from 0.099 to 0.16, the most of 13 tried that pile up no residue. Over the last 20 of 200 more cycles the mean growth is 0.15 with that haste, and 0.099 without."}}, "optB88-vdW": {"outcomes": {"50 °C": "no growth of CoSi, with solid C favoured", "75 °C": "self-limited growth, off the film's composition, with solid C favoured", "100 to 150 °C": "self-limited growth, off the film's composition, with solid SiO2 favoured", "175 to 225 °C": "self-limited growth, off the film's composition", "250 to 550 °C": "unlimited growth, off the film's composition, with solid C favoured", "575 to 650 °C": "unlimited growth, off the film's composition, with solid C favoured; the precursor by itself deposits more if its residues can form Co3C (which is unstable to its elements at 300 °C, and so stands for an impure film)"}, "°C": [100, 150, 200, 250, 300, 350], "Co in a cycle": [0.56, 3.4, 5.3, 30, 180, 740], "Si in a cycle": [0, 0.04, 0.36, 1.4, 1.8, 1.8, 1.8], "Co from the precursor alone, with no sink for its carbon": [0.0053, 0.26, 3.1, 27, 180, 740], "Co from the precursor alone, if its residues can form solids, and its carbon graphite, with no barrier": [0.0053, 0.03, 0.32, 5.9, 38, 290, 1700], "atoms a nm² in a cycle with longer doses of Co(CH2CHCH2)(CO)3": {"225 °C": {"times as long": [1, 10, 100], "Co": [6.0, 9.9, 46], "Si": [0.87, 0.87, 0.87]}}, "C left in broken ligands by its first dose": [0.71, 8.1, 10, 10, 10, 10], "at_50_°C_where_the_cycles_give_no_growth": {"left_on_each_nm2": {"CO*": 5.0, "Cl*": 2.1, "SiCl2CH2CHCH2*": 1.3, "CoCl2*": 0.063}, "most_limiting_step": "Co(CH2CHCH2)(CO)3* → Co(CH2CHCH2)(CO)2* + CO*, in the dose and purge of Co(CH2CHCH2)(CO)3. Its barrier on the bare face is 0.27 eV. Made ten times faster both ways, it raises the growth a few cycles later from 0.059 to 0.18, the most of 8 tried that pile up no residue. Over the last 20 of 200 more cycles the mean growth is 0.2 with that haste, and 0.059 without."}}, "RPBE": {"outcomes": {"50 °C": "no growth of CoSi", "75 to 100 °C": "no growth of CoSi, with solid C favoured", "125 to 175 °C": "no growth of CoSi", "200 to 225 °C": "self-limited growth, off the film's composition", "250 °C": "unlimited growth, off the film's composition, with solid C favoured", "275 to 325 °C": "unlimited growth, off the film's composition", "350 °C": "unlimited growth, off the film's composition; the precursor by itself deposits more if its residues can form Co3C (which is unstable to its elements at 300 °C, and so stands for an impure film)", "375 to 650 °C": "self-limited growth, off the film's composition"}, "°C": [100, 150, 200, 250, 300, 350], "Co in a cycle": [0.0065, 0.022, 0.27, 0.32, 0.32, 0.3, 0.28], "Si in a cycle": [0, 0, 0, 0, 0, 0, 0], "Co from the precursor alone, with no sink for its carbon": [0.0075, 0.012, 0.018, 0.13, 0.12, 0.041], "the same if its residues can form solids": [0.0075, 0.012, 0.018, 0.13, 0.18, 0.073], "Co from the precursor alone, if its residues can form solids, and its carbon graphite, with no barrier": [0.0076, 0.01, 0.021, 0.29, 0.34, 0.33, 0.3], "atoms a nm² in a cycle with longer doses of Co(CH2CHCH2)(CO)3": {"375 °C": {"times as long": [1, 10, 100], "Co": [0.29, 2.3, 7.0]}, "400 °C": {"times as long": [1, 10, 100], "Co": [0.28, 2.0, 5.8]}}, "C left in broken ligands by its first dose": [0.94, 1.0, 0.86, 0.8, 0.56, 0.51, 0.53], "at_175_°C_where_the_cycles_give_no_growth": {"left_on_each_nm2": {"CO*": 3.0}, "most_limiting_step": "CO* → CO(g), in the dose and purge of SiCl4. Its barrier on the bare face is 1.72 eV. Made ten times faster both ways, it raises the growth a few cycles later from 0.11 to 0.29, the most of 23 tried that pile up no residue. Over the last 20 of 200 more cycles the mean growth is 0.29 with that haste, and 0.11 without."}}, "rev-vdW-DF2, if every adsorbate crowds every other": {"50 to 75 °C": "no growth of CoSi, with solid C favoured", "100 °C": "self-limited growth, off the film's composition, with solid C favoured", "125 °C": "self-limited growth, off the film's composition, with solid SiO2 favoured", "150 °C": "no growth of CoSi", "175 °C": "unlimited growth, off the film's composition, with solid C favoured", "200 °C": "growth, off the film's composition; the deposit rises steeply with a longer dose of Co(CH2CHCH2)(CO)3, to several layers", "225 to 575 °C": "unlimited growth, off the film's composition, with solid C favoured", "600 to 650 °C": "unlimited growth, off the film's composition, with solid C favoured; the precursor by itself deposits more if its residues can form Co3C (which is unstable to its elements at 300 °C, and so stands for an impure film)"}, "rev-vdW-DF2, if a metal atom can join or leave the film with one halogen, as at a kink": {"50 to 75 °C": "no growth of CoSi, with solid C favoured", "100 to 125 °C": "self-limited growth, off the film's composition, with solid SiO2 favoured", "150 to 325 °C": "self-limited growth, off the film's composition", "350 to 425 °C": "unlimited growth, off the film's composition, with solid C favoured", "450 to 650 °C": "unlimited growth, off the film's composition, with solid C favoured; the precursor by itself deposits more if its residues can form Co3C (which is unstable to its elements at 300 °C, and so stands for an impure film)"}}, "one_simulated_cycle": {"about": "Cycle 38 of rev-vdW-DF2's simulation at 225 °C, on each nm². Only the largest amounts are given.", "doses": [{"dose": "Co(CH2CHCH2)(CO)3", "gases_given_off_less_taken_up": {"CO(g)": 20, "Co(CH2CHCH2)(CO)3(g)": -6.6, "H2(g)": 5.5, "CH3CHCH2(g)": 1.8, "C2H4(g)": 1.1}, "left_after_its_purge": {"C2*": 2.9, "CH2CHC*": 1.5, "Cl*": 1.2, "CoCl2*": 0.48, "Co(CH2CHCH)*": 0.37}, "change_in_solids": {"Co(s)": 6.2}}, {"dose": "SiCl4", "gases_given_off_less_taken_up": {"H2(g)": 2.0, "SiCl4(g)": -1.3, "C2H4(g)": 0.14, "HCl(g)": 0.035, "C2H2(g)": 0.017, "CH3CHCH2(g)": 0.0055}, "left_after_its_purge": {"C2*": 4.8, "CoCl2*": 3.3, "Cl*": 0.58, "CH2CHC*": 0.43, "Co(CH2CHCH)*": 0.053}, "change_in_solids": {"Co(s)": -5.0, "Co2Si(s)": 1.3}}, {"dose": "H2", "gases_given_off_less_taken_up": {"H2(g)": -14, "HCl(g)": 5.1, "C2H4(g)": 4.4, "CH3CHCH2(g)": 0.46, "C2H6(g)": 0.44, "CH4(g)": 0.15}, "left_after_its_purge": {"Cl*": 1.2, "CoCl2*": 0.48}, "change_in_solids": {"Co(s)": 2.9}}]}, "simulated_window_up_to_400_°C": {"rev-vdW-DF2": "none", "r²SCAN+rVV10": "none", "optB88-vdW": "none", "RPBE": "none", "agreement": "No functional has one.", "rev-vdW-DF2, if every adsorbate crowds every other": "none", "rev-vdW-DF2, if a metal atom can join or leave the film with one halogen, as at a kink": "none", "self-limited growth, without the window's other conditions": {"rev-vdW-DF2": "100 to 325 °C", "r²SCAN+rVV10": "125 to 400 °C", "optB88-vdW": "75 to 225 °C"}}}